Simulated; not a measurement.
{"fragment": "BCl3", "formula": "BCl3", "face": "Mo(321)", "about": "Part of a network of reactions for the thermal atomic layer deposition of Mo on itself. The slab was cut from the crystal at rev-vdW-DF2's lattice (a = 3.149 Å), and is 8.2 Å thick, with its lowest 45% of atoms held. It has narrow (110) terraces, between close-packed steps. In rev-vdW-DF2's tests of this slab with Cl, CO and an adatom, a finer k-mesh than the energies' moved an energy of adsorption by up to 0.02 eV (0.9%), a wider cell (where the site was the same) by 0.010 eV (0.5%), and more held layers by 0.007 eV (0.4%), where the percentages are of those energies' mean size.", "method": "Plane-wave PAW DFT. rev-vdW-DF2 made the structures and vibrations, from starts that learned potentials proposed, and r²SCAN+rVV10, optB88-vdW and RPBE are single points on those structures. optB88-vdW is close kin to rev-vdW-DF2, so their agreement shows little, and RPBE has no dispersion, so it binds large fragments too weakly. A star marks what is adsorbed. Each fragment is alone in its cell on a clean face, where a film that grows is crowded and rough. Energies are electronic, with no zero-point energy unless they say so. The slab is Mo66, with its lowest 30 atoms held, in a cell of 1.11 nm² by 25 Å, with a dipole correction. Its k-mesh is 2×2 shifted for structures and 3×3 for energies, which are extrapolated from a Gaussian smearing of 0.2 eV. Each energy had a search for lower electronic states. rev-vdW-DF2's also tested for a magnet, and the other methods have spin only where it found one. Free molecules and solids were relaxed in rev-vdW-DF2 too, in cells and meshes of their own, and each method has one cutoff for them and the slab. Atoms count as bonded within 1.22 times the sum of their covalent radii plus 0.1 Å, and hollows of different stacking aren't told apart. Wavenumbers are with the slab held still, so by the reduced mass the stretch of a bond to one of its atoms is too low, by up to about half where that atom is much the lighter.", "search": "The learned potential PET-MAD relaxed 112 starts, which were made by docking it at random sites. It then tried 64 changes to the lowest. Another learned potential relaxed 144 more starts. DFT relaxed 5 of the proposed structures.", "known_errors": ["Against 9 binding energies of H, O and small molecules on Ru, Rh and Ir, derived from measurements, the mean absolute error was 0.33 eV (29% of the mean size) in rev-vdW-DF2, 0.49 (43%) in r²SCAN+rVV10, 0.33 (29%) in optB88-vdW and 0.29 (25%) in RPBE. In rev-vdW-DF2, all of them were too strong. RPBE's error is mostly that of NH₃ and two alkanes, which it binds too weakly or not at all. In rev-vdW-DF2, 7 differences between them of over 0.2 eV (0.61 on average) were 25% off, and 100% had the right sign. So rev-vdW-DF2 missed our pass mark (0.2 eV and 25%, with differences under 50% off and 85% right in sign). Trends between faces are barely tested. No measured case had a halogen, a precursor or a large ligand, or was on Mo or a compound.", "A random 75 early fragments were searched again, about three times as hard and from another seed. In rev-vdW-DF2 that found a state over 0.1 eV lower (3% of a mean formation energy) in 6 of them, by at most 0.8 eV. The larger ones among them had had about 50 to 65 starts on PET-MAD, where later ones have 112."], "first_starts_that_became_something_else_on_PET-MAD": {"BCl* + 2 Cl*": 43, "BCl2* + Cl*": 26, "B* + 3 Cl*": 1}, "adsorption_energy_eV": {"reaction": "BCl3(g) → BCl3*", "rev-vdW-DF2": -2.36, "r²SCAN+rVV10": -2.66, "optB88-vdW": -2.32, "RPBE": -1.3, "range": "1.36 eV, 63% of their mean size (0.34 eV without RPBE)", "signs": "agree"}, "formation_energy_eV": {"reaction": "3 HCl(g) + BH3(g) → BCl3* + 3 H2(g)", "rev-vdW-DF2": -4.77, "r²SCAN+rVV10": -5.07, "optB88-vdW": -4.75, "RPBE": -3.43, "range": "1.64 eV, 36% of their mean size (0.32 eV without RPBE)", "signs": "agree"}, "desorption": {"about": "Whole, by detailed balance with an ideal gas, assuming that every collision sticks with no barrier, on 15 sites a nm². It may react sooner. The adsorbate's atoms vibrate harmonically on a rigid slab, with imaginary modes and those under 50 cm⁻¹ raised to that, which understates the entropy of what is loosely bound.", "°C": [200, 300, 400], "rev-vdW-DF2_zero_point_change_on_adsorbing_eV": -0.01, "free_energy_of_adsorption_at_10_Pa_eV": {"rev-vdW-DF2": [-1.13, -0.89, -0.64], "r²SCAN+rVV10": [-1.44, -1.19, -0.95], "optB88-vdW": [-1.1, -0.85, -0.61], "RPBE": [-0.07, 0.17, 0.41]}, "log10_rate_constant_per_s": {"rev-vdW-DF2": [-8.2, -4.0, -1.0], "r²SCAN+rVV10": [-11.4, -6.6, -3.3], "optB88-vdW": [-7.8, -3.7, -0.8], "RPBE": [3.1, 5.3, 6.9], "range": [14.5, 11.9, 10.2], "range_without_RPBE": [3.6, 2.9, 2.5]}}, "in_rev-vdW-DF2": {"bonded": "Cl to 1 Mo (×3); B to 3 Mo", "bonds_to_the_slab_Å": {"Cl1–Mo(s)": [2.54], "B2–Mo(s)": [2.33, 2.53, 2.77], "Cl3–Mo(s)": [2.53], "Cl4–Mo(s)": [2.63]}, "own_bonds_Å": {"Cl1–B2": 1.89, "B2–Cl3": 1.93, "B2–Cl4": 1.87}, "bader_charge_e": -0.88, "bader_charges_e": {"Cl1": -0.63, "B2": 1.0, "Cl3": -0.6, "Cl4": -0.66}, "work_function_eV": {"clean": 4.45, "with_it": 4.44}, "d_band_centre_of_the_bonded_atoms_when_clean_eV": -0.17, "largest_move_of_a_slab_atom_Å": 0.12, "wavenumbers_cm-1": "50 57 64 161 174 187 200 205 311 446 564 605", "poses_and_their_eV_above_it_on_the_structures_mesh": [["Cl to 1 Mo (×3); B to 3 Mo", 0.0], ["Cl to 2 Mo; B to 2 Mo; Cl to 1 Mo (×2)", 0.03]], "structure_Å": "Cl1 0.00 0.00 2.61; B2 -1.58 0.58 1.73; Cl3 -2.12 2.25 2.52; Cl4 -2.94 -0.69 1.93; Mo(s) 0.31 0.22 0.09; Mo(s) -2.72 -0.25 -0.65; Mo(s) -1.70 2.15 0.02"}, "doubts": ["Some of these results are doubtful; see the notes after them."], "notes_on_the_results": {"doubts": ["In DFT 2 of its 5 starts didn't stay whole, and the lowest of those became BCl* + 2 Cl*, so this minimum may be a high and short-lived one, whose energy is no guide to how strongly the face binds it."]}, "run_times": ["a search for a fragment's poses with the learned potential PET-MAD (70 atoms): 404 s on 16 vCPUs (AMD EPYC).", "relaxations with a learned potential, and not DFT (70 atoms): 19 s on one shared H100.", "rev-vdW-DF2 relaxation of a slab, 6 runs (66 to 70 atoms): 29 to 514 s each on 16 vCPUs (AMD EPYC, Intel Xeon).", "rev-vdW-DF2 single point on a slab, with a search for lower electronic states, 4 runs (66 to 70 atoms): 16 to 1,141 s each on 16 vCPUs (AMD EPYC, Intel Xeon).", "r²SCAN+rVV10 single point on a slab, with a search for lower electronic states, 2 runs (66 to 70 atoms): 117 to 288 s each on 16 vCPUs (AMD EPYC, Intel Xeon).", "optB88-vdW single point on a slab, with a search for lower electronic states, 2 runs (66 to 70 atoms): 36 to 196 s each on 16 vCPUs (AMD EPYC, Intel Xeon).", "RPBE single point on a slab, with a search for lower electronic states, 2 runs (66 to 70 atoms): 34 to 58 s each on 16 vCPUs (AMD EPYC, Intel Xeon).", "rev-vdW-DF2 force constants of an adsorbate by finite differences in the DFT code (70 atoms): 944 s on 16 vCPUs (Intel Xeon)."]}